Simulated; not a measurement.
{"formula": "AlN", "crystal": "AlN", "space_group": "P6_3mc", "property": "how much a point defect lowers the lattice thermal conductivity", "of": {"defect": "Co on Al's site", "site": "2b (0.3333, 0.6667, 0.0017)", "charge": -1, "unpaired_electrons": 3, "guest's_distance_from_that_site_in_r²SCAN_Å": 0.02, "masses_amu": {"Co": 58.9, "Al": 27.0}, "1e20_per_cm3_as_percent_of_the_atoms": 0.1}, "series": ["Defects on Al's site in AlN, at a charge of −1, as scatterers of heat", "Co on Al's site in AlN, at each charge, as a scatterer of heat", "Co on Al's site in different crystals, at a charge of −1, as a scatterer of heat"], "method": {"programs": "VASP 6.6.1 for the forces, phono3py 4.13 for three-phonon scattering and the Boltzmann equation, FourPhonon 1.3 for four-phonon scattering, and our own scripts for the sum over the three lowest branches, isotope scattering (by Tamura's formula), relaxations, force constants and T-matrix", "steps": ["The defect's spin and starting structure were taken from a separate search of ours in VASP, among several structures. By that search's energies in r²SCAN, set against HSE06's band edges, this is its stable charge for Fermi levels from 2.48 to 5.37 eV above the valence-band top, in a gap of 5.6 eV.", "It was relaxed in r²SCAN in supercells of 72 and 192 sites, and from r²SCAN's structure in HSE06 and in PBEsol in 72, each at that method's own lattice constants, in a uniform background charge, with its spin held. Since one k-point can distort a defect in the small supercell, r²SCAN relaxed it there with 3 symmetric ones, and the force that one alone then leaves was taken out of the other two methods' relaxations. Its distances and stretching constants are given for the large supercell in r²SCAN, and for the small one in the other two. ", "In each of those, force constants were calculated for the guest and its first neighbours, and for any far-moved or spin-bearing atoms and their neighbours, by moves of ±0.02 Å, with symmetry used for equivalent atoms. In r²SCAN's small supercell that was done for the nearest 18 atoms, out to about the second neighbours, and every method takes the outer ones' part from there. HSE06 and PBEsol take the change from the small supercell to the large one from r²SCAN. Further out, to about 9 Å, the change in the force constants comes from the defect's strain and the pure crystal's third-order constants.", "Each phonon's rate of scattering is the T-matrix's, which holds to all orders for one defect in an endless crystal (after Mingo and others, 2010). It's averaged over the defect's orientations, multiplied by the concentration, and added to the phonon's other rates. A rate that is given for a frequency is a weighted mean over the phonons within about 12% of it, each scaled to it as the fourth power (or within about 20% and as the square, for the pure crystal's). So near a sharp resonance it can be far from the rate at that very frequency. Mass and bonds interfere, so their separate parts don't add up to the whole. A resonance here is a frequency at which one scattering channel's phase shift rises through an odd multiple of π/2, where that channel scatters as strongly as it can. It may be sharp or very broad, and is counted only if the shift goes on by at least 0.1π before it falls back. The shifts are found with the crystal's spectrum smoothed over about 0.2% of its highest frequency, so a resonance that needs a sharper feature of that spectrum, such as a flat band's edge, isn't counted. In 200 tests on coarser grids of frequencies and wavevectors, 96% gave the same result within 3%. In the others the lowest resonance moved by up to 60%, or was found on only one grid.", "The pure crystal was relaxed in each method, at 0 K and with no thermal expansion. HSE06's was relaxed in r²SCAN with the hybrid's change in the forces and stress added, as found in a supercell of 72 atoms.", "Its harmonic force constants come from moving each atom by ±0.02 Å, in r²SCAN in a supercell of 192 atoms. HSE06's and PBEsol's are those, plus the method's own difference from r²SCAN in 72 atoms. Each supercell has one k-point, away from Γ, and a cutoff of 420 eV. The dipoles' long-range part has VASP's Born charges in PBEsol, and the electronic permittivity in r²SCAN from our DFT code. It's multiplied by 1.01 in HSE06 and 0.92 in PBEsol, as fitted to their distant force constants.", "Its third- and fourth-order constants were fitted to the forces in small, randomly shaken supercells, in r²SCAN and in PBEsol. HSE06 has no fit of its own. It takes r²SCAN's, with the third order multiplied by 0.99, the ratio of the two methods' cubic forces in one shaken supercell.", "The conductivity is the lattice's alone, with three-phonon, four-phonon and natural isotope scattering, and is a mean over directions unless one is named. Relaxation times were summed over a mesh of 10,625 wavevectors, except in the three lowest branches, which our own script summed over 6,000 distinct ones that crowd towards Γ. There the three- and four-phonon rates are interpolated, with the three-phonon ones near Γ calculated on meshes two and four times as fine. For longer waves than were calculated, both are taken to fall as the square of the frequency. What the full solution of the Boltzmann equation adds to the relaxation times' result was taken from a mesh of 2,025 wavevectors, and the tunnelling between branches was added."], "known_error": "This method missed our pass mark against measurements at 300 K. For 11 impurities that give few free carriers, r²SCAN's added thermal resistivity is typically off by a factor of 1.6, either way, where the mark was 1.5. The worst three are off by 2.5 to 3, and the conductivity itself typically by 22%. Of 21 pairs of their samples that differ clearly, 15 are in the right order. A twelfth impurity gave no result. It's much worse for dopants that give free carriers. For five in Si, 3C-SiC and GaN, the measured added resistivity is typically four times r²SCAN's, and can be far more, probably because the carriers' own scattering is left out. So these values aren't those of a crystal with that many free carriers. The change in the force constants is cut off beyond the nearest atoms, in every method alike. Against r²SCAN's own forces for a frozen sound wave, on ten dopants, that put the bonds' part of the scattering off by about 10% in the middle of the acoustic band, and by a typical factor of 1.5 (2.7 at worst) at the lowest frequencies tested, either way. Against published calculations of 12 defects, r²SCAN's added resistivity is within 40% for nine. For three shallow dopants it's about two to four times smaller than theirs, which we haven't explained."}, "results": {"r²SCAN": {"mean_conductivity_at_300_K_without_free_carriers_W_per_m_K": {"pure": 339, "1e17 per cm³": 338, "1e18 per cm³": 331, "1e19 per cm³": 284, "1e20 per cm³": 163, "1e21 per cm³": 60.6}, "defects_per_cm3_that_lower_it_by": {"a tenth": 5.1e+18, "half": 8.9e+19}, "with_1e20_defects_per_cm3": {"fall_at_300_K_percent": 52, "added_thermal_resistivity_at_300_K_m_K_per_kW": 3.2, "conductivity_at_300_K_with_part_of_the_scattering_W_per_m_K": {"the change of mass alone": 214, "the change of the bonds alone": 227}, "other_conductivities_W_per_m_K": {"across c, at 300 K": {"pure": 347, "with_defects": 164}, "along c, at 300 K": {"pure": 324, "with_defects": 162}, "at 200 K": {"pure": 724, "with_defects": 245}, "at 400 K": {"pure": 219, "with_defects": 125}, "at 600 K": {"pure": 129, "with_defects": 86.7}, "with boundaries that limit free paths to 20 nm, at 300 K": {"pure": 36.8, "with_defects": 29.0}, "with boundaries that limit free paths to 100 nm, at 300 K": {"pure": 103, "with_defects": 60.3}, "with boundaries that limit free paths to 1000 nm, at 300 K": {"pure": 227, "with_defects": 102}}, "below_which_half_of_the_heat_is_carried_by_relaxation_times_at_300_K": {"frequency_THz": {"pure": 5.4}, "free_path_nm": {"pure": 280}}, "mean_scattering_rates_of_phonons_at_300_K_per_ns": {"2 THz": {"by_the_defects": 0.41, "by_their_mass_alone": 0.18, "by_their_bonds_alone": 0.15, "in_the_pure_crystal": 3.2}, "3 THz": {"by_the_defects": 3.5, "by_their_mass_alone": 1.1, "by_their_bonds_alone": 0.77, "in_the_pure_crystal": 7.0}, "4 THz": {"by_the_defects": 37, "by_their_mass_alone": 4.8, "by_their_bonds_alone": 2.7, "in_the_pure_crystal": 13}, "6 THz": {"by_the_defects": 140, "by_their_mass_alone": 72, "by_their_bonds_alone": 44, "in_the_pure_crystal": 32}, "8 THz": {"by_the_defects": 81, "by_their_mass_alone": 55, "by_their_bonds_alone": 78, "in_the_pure_crystal": 63}, "12 THz": {"by_the_defects": 94, "by_their_mass_alone": 45, "by_their_bonds_alone": 65, "in_the_pure_crystal": 150}}}, "lowest_resonance": {"frequency_THz": 4.9}, "the_guest's_neighbours": [{"to": "3 N", "distance_Å": 2.01, "stretching_constant_eV_per_Å2": 6.0}, {"to": "1 N", "distance_Å": 2.02, "stretching_constant_eV_per_Å2": 5.2}], "Al's_neighbours_in_the_pure_crystal": [{"to": "3 N", "distance_Å": 1.89, "stretching_constant_eV_per_Å2": 9.0}, {"to": "1 N", "distance_Å": 1.9, "stretching_constant_eV_per_Å2": 8.2}], "principal_stiffnesses_against_moving_that_atom_alone_eV_per_Å2": {"Co": [11.4, 12.9, 12.9], "Al in the pure crystal": [20.8, 23.0, 23.0]}}, "HSE06": {"mean_conductivity_at_300_K_without_free_carriers_W_per_m_K": {"pure": 334, "1e17 per cm³": 334, "1e18 per cm³": 327, "1e19 per cm³": 282, "1e20 per cm³": 165, "1e21 per cm³": 61.9}, "defects_per_cm3_that_lower_it_by": {"a tenth": 5.5e+18, "half": 9.6e+19}, "with_1e20_defects_per_cm3": {"fall_at_300_K_percent": 51, "added_thermal_resistivity_at_300_K_m_K_per_kW": 3.1, "conductivity_at_300_K_with_part_of_the_scattering_W_per_m_K": {"the change of mass alone": 212, "the change of the bonds alone": 234}, "other_conductivities_W_per_m_K": {"across c, at 300 K": {"pure": 342, "with_defects": 165}, "along c, at 300 K": {"pure": 320, "with_defects": 164}, "at 200 K": {"pure": 712, "with_defects": 248}, "at 400 K": {"pure": 216, "with_defects": 126}, "at 600 K": {"pure": 127, "with_defects": 87.0}, "with boundaries that limit free paths to 20 nm, at 300 K": {"pure": 36.8, "with_defects": 29.1}, "with boundaries that limit free paths to 100 nm, at 300 K": {"pure": 102, "with_defects": 60.6}, "with boundaries that limit free paths to 1000 nm, at 300 K": {"pure": 224, "with_defects": 103}}, "below_which_half_of_the_heat_is_carried_by_relaxation_times_at_300_K": {"frequency_THz": {"pure": 5.3}, "free_path_nm": {"pure": 280}}, "mean_scattering_rates_of_phonons_at_300_K_per_ns": {"2 THz": {"by_the_defects": 0.39, "by_their_mass_alone": 0.18, "by_their_bonds_alone": 0.13, "in_the_pure_crystal": 3.3}, "3 THz": {"by_the_defects": 3.3, "by_their_mass_alone": 1.1, "by_their_bonds_alone": 0.69, "in_the_pure_crystal": 7.1}, "4 THz": {"by_the_defects": 30, "by_their_mass_alone": 4.9, "by_their_bonds_alone": 2.4, "in_the_pure_crystal": 14}, "6 THz": {"by_the_defects": 160, "by_their_mass_alone": 74, "by_their_bonds_alone": 34, "in_the_pure_crystal": 32}, "8 THz": {"by_the_defects": 79, "by_their_mass_alone": 54, "by_their_bonds_alone": 68, "in_the_pure_crystal": 65}, "12 THz": {"by_the_defects": 89, "by_their_mass_alone": 45, "by_their_bonds_alone": 54, "in_the_pure_crystal": 150}}}, "lowest_resonance": {"frequency_THz": 5.0}, "the_guest's_neighbours": [{"to": "3 N", "distance_Å": 2.0, "stretching_constant_eV_per_Å2": 6.5}, {"to": "1 N", "distance_Å": 2.03, "stretching_constant_eV_per_Å2": 5.5}], "Al's_neighbours_in_the_pure_crystal": [{"to": "3 N", "distance_Å": 1.89, "stretching_constant_eV_per_Å2": 8.8}, {"to": "1 N", "distance_Å": 1.9, "stretching_constant_eV_per_Å2": 7.9}], "principal_stiffnesses_against_moving_that_atom_alone_eV_per_Å2": {"Co": [12.2, 13.7, 13.7], "Al in the pure crystal": [20.6, 22.8, 22.8]}}, "PBEsol": {"mean_conductivity_at_300_K_without_free_carriers_W_per_m_K": {"pure": 308, "1e17 per cm³": 307, "1e18 per cm³": 300, "1e19 per cm³": 257, "1e20 per cm³": 145, "1e21 per cm³": 53.0}, "defects_per_cm3_that_lower_it_by": {"a tenth": 5e+18, "half": 8.5e+19}, "with_1e20_defects_per_cm3": {"fall_at_300_K_percent": 53, "added_thermal_resistivity_at_300_K_m_K_per_kW": 3.6, "conductivity_at_300_K_with_part_of_the_scattering_W_per_m_K": {"the change of mass alone": 196, "the change of the bonds alone": 198}, "other_conductivities_W_per_m_K": {"across c, at 300 K": {"pure": 314, "with_defects": 145}, "along c, at 300 K": {"pure": 297, "with_defects": 147}, "at 200 K": {"pure": 644, "with_defects": 212}, "at 400 K": {"pure": 201, "with_defects": 113}, "at 600 K": {"pure": 118, "with_defects": 79.0}, "with boundaries that limit free paths to 20 nm, at 300 K": {"pure": 35.5, "with_defects": 27.9}, "with boundaries that limit free paths to 100 nm, at 300 K": {"pure": 97.6, "with_defects": 57.1}, "with boundaries that limit free paths to 1000 nm, at 300 K": {"pure": 211, "with_defects": 94.5}}, "below_which_half_of_the_heat_is_carried_by_relaxation_times_at_300_K": {"frequency_THz": {"pure": 5.2}, "free_path_nm": {"pure": 260}}, "mean_scattering_rates_of_phonons_at_300_K_per_ns": {"2 THz": {"by_the_defects": 0.54, "by_their_mass_alone": 0.21, "by_their_bonds_alone": 0.21, "in_the_pure_crystal": 3.7}, "3 THz": {"by_the_defects": 5.3, "by_their_mass_alone": 1.3, "by_their_bonds_alone": 1.1, "in_the_pure_crystal": 7.8}, "4 THz": {"by_the_defects": 87, "by_their_mass_alone": 6.1, "by_their_bonds_alone": 4.0, "in_the_pure_crystal": 15}, "6 THz": {"by_the_defects": 93, "by_their_mass_alone": 88, "by_their_bonds_alone": 87, "in_the_pure_crystal": 36}, "8 THz": {"by_the_defects": 91, "by_their_mass_alone": 50, "by_their_bonds_alone": 83, "in_the_pure_crystal": 70}, "12 THz": {"by_the_defects": 92, "by_their_mass_alone": 40, "by_their_bonds_alone": 68, "in_the_pure_crystal": 180}}}, "lowest_resonance": {"frequency_THz": 4.5}, "the_guest's_neighbours": [{"to": "3 N", "distance_Å": 1.99, "stretching_constant_eV_per_Å2": 5.8}, {"to": "1 N", "distance_Å": 2.0, "stretching_constant_eV_per_Å2": 5.2}], "Al's_neighbours_in_the_pure_crystal": [{"to": "3 N", "distance_Å": 1.89, "stretching_constant_eV_per_Å2": 8.8}, {"to": "1 N", "distance_Å": 1.9, "stretching_constant_eV_per_Å2": 7.9}], "principal_stiffnesses_against_moving_that_atom_alone_eV_per_Å2": {"Co": [10.4, 11.3, 11.3], "Al in the pure crystal": [19.6, 21.8, 21.8]}}}, "agreement": "At 300 K, 1e20 of these defects per cm³ lower the mean conductivity by 52% in r²SCAN, 51% in HSE06 and 53% in PBEsol. So the methods agree closely on the added resistivity, whose largest value is 1.18 times the smallest. Beside that of the Al that it replaces, the guest's mean stiffness is 45% lower in r²SCAN, 40% lower in HSE06 and 48% lower in PBEsol. In every method the changes of mass and of the bonds scatter about equally. The lowest resonance is at 4.9 THz in r²SCAN, 5.0 THz in HSE06 and 4.5 THz in PBEsol.", "structure": {"host": {"cell_in_Å": {"r²SCAN": {"a": 3.105, "c": 4.976}, "HSE06": {"a": 3.104, "c": 4.975}, "PBEsol": {"a": 3.113, "c": 4.982}}, "sites_in_r²SCAN": [["Al", "2b", 0.3333, 0.6667, 0.0017], ["N", "2b", 0.3333, 0.6667, 0.3833]], "starting_structure": "a measured one from the Crystallography Open Database"}, "the_guest's_place_in_r²SCAN_as_fractions_of_the_cell": [0.333, 0.667, 0.006], "nearby_atoms_in_r²SCAN_in_Å_from_the_guest_with_x_along_a_and_y_in_the_plane_of_a_and_b": [["Co", 0.0, 0.0, 0.0], ["N", 1.65, -0.95, -0.65], ["N", 0.0, 1.9, -0.65], ["N", -1.65, -0.95, -0.65], ["N", 0.0, 0.0, 2.02], ["Al", 1.55, -0.89, 2.47], ["Al", 0.0, 1.79, 2.47], ["Al", -1.55, -0.89, 2.47], ["Al", 1.55, -0.9, -2.5], ["Al", 0.0, 1.79, -2.5], ["Al", -1.55, -0.9, -2.5], ["Al", -1.54, 2.69, -0.02], ["Al", 1.56, -2.68, -0.02], ["Al", 3.1, -0.01, -0.02], ["Al", 1.54, 2.69, -0.02], ["Al", -3.1, -0.01, -0.02], ["Al", -1.56, -2.68, -0.02], ["N", 0.0, 0.0, -3.11]]}, "notes": {"on all the methods": ["These values are for this defect alone, spread at random, with no clusters or precipitates. The higher concentrations may be far more than the crystal can dissolve.", "A charged defect comes with free carriers or with other defects that balance its charge, and their own scattering is left out, as is any heat that carriers conduct. For a shallow dopant, the free carriers can scatter more than the dopant does.", "The charge's pull on the ions is included only within the supercell. In 16 tests in r²SCAN, carrying it on to 11 Å by Coulomb's law typically raised the added resistivity by about 10% (from −4 to +21%), so it's probably a little low here, unless other charges screen that pull. The rates at the lowest frequencies typically rose by half, and at most nearly threefold, while some others fell. In 56 more tests it moved the lowest resonance by over 10% in about a tenth, and at most by a factor of two.", "Scattering by the defect's spin, or by its hopping between equivalent distortions, is left out.", "Spin–orbit coupling is left out.", "In r²SCAN, the added resistivity at 1e20 per cm³ changes by 1.8% without the finest mesh of wavevectors, by relaxation times, and by 0.23% if the second neighbours' own force constants come from the strain alone.", "The pure crystal's own force constants and scattering rates were calculated once beforehand, in 203 core-hours, which the runs below leave out.", "VASP prints its BRMIX warning once in a charged cell's first, rough run, since that starts from neutral atoms' density. That one is harmless."]}, "run_times": ["r²SCAN relaxation in VASP, 2 runs (72 to 192 atoms): 752 to 2,531 s each on 32 vCPUs (AMD EPYC).", "r²SCAN relaxation in VASP (72 atoms): 110 s on 16 vCPUs (AMD EPYC).", "r²SCAN force constants in VASP, 2 runs (72 atoms): 1,078 to 2,384 s each on 16 vCPUs (AMD EPYC).", "the change in the force constants, and the supercell's stability, 4 runs: 1 to 2 s each on 4 vCPUs (AMD EPYC, Intel Xeon).", "r²SCAN force constants in VASP, 3 runs (192 atoms): 2,331 to 4,407 s each on 32 vCPUs (AMD EPYC).", "the T-matrix, and the Boltzmann equation in phono3py, 3 runs: 188 to 238 s each on 16 vCPUs (AMD EPYC, Intel Xeon).", "the scattering's phase shifts, for any resonances, 3 runs: 78 to 92 s each on 16 vCPUs (AMD EPYC, Intel Xeon).", "HSE06 relaxation in VASP (72 atoms): 640 s on 16 vCPUs (Intel Xeon).", "HSE06 single point, with the orbitals' phases, in VASP (72 atoms): 269 s on 16 vCPUs (Intel Xeon).", "HSE06 force constants in VASP, 2 runs (72 atoms): 1,396 to 3,621 s each on 16 vCPUs (AMD EPYC, Intel Xeon).", "PBEsol relaxation in VASP (72 atoms): 143 s on 16 vCPUs (AMD EPYC).", "PBEsol force constants in VASP (72 atoms): 541 s on 16 vCPUs (Intel Xeon)."]}